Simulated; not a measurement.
{"formula": "Sr2NiCuGe4", "space_group": "Amm2", "property": "optical response and colour of a metal", "method": {"name": "r²SCAN", "program": "dft", "known_error": "In our tests on 21 metals, its reflectance near 633 nm missed the measured one by 4 percentage points in the median, but by 19 to 28 in copper, TiN and AuAl₂, and in an earlier test by 38 in VN."}, "notes": ["The spectrum is that of independent particles, without local fields or spin–orbit coupling. The free electrons' damping isn't calculated, but taken as 0.1 eV. The transitions between bands are smeared by 0.1 eV, and their lifetimes, which would smooth peaks and dips, are left out.", "A reflectance is a flat surface's at normal incidence, and the colour is that of its mirror reflection in daylight. They and ε are means over polarisations. The film is free-standing and has that mean ε, and the sunlight is AM1.5G. The sphere is far smaller than the wavelength, and a value for a range is a mean over photon energy. The dip is the lowest clear local minimum from 390 to 750 nm, and its place is only rough.", "The lowest plasmon is taken as the first energy at which ε₁ rises through zero with an ε₂ under 2, or under 5 if that zero is sharp. The strongest peak of energy loss can lie far higher. Over 8 eV ε₁ often grazes zero, so the plasmon can be many eV wide, and another zero could have counted. Its energy hasn't been tested against measurement."], "values": {"unscreened_plasma_energy_of_free_electrons_eV": 4.3, "least_unscreened_plasma_energy_over_polarisations_eV": 3.25, "polarisation_of_plasmon_and_onset": "along a", "lowest_plasmon_eV": 13.75, "interband_onset_eV": null, "reflectance_percent": {"450 nm": 43, "550 nm": 39, "633 nm": 46, "650 nm": 45}, "permittivity_at_633_nm": {"ε1": 0.8, "ε2": 12}, "dip_in_reflectance": {"wavelength_nm": 530, "reflectance_percent": 38}, "interband_ε2": {"0.5 eV": 72, "0.75 eV": 38, "1 eV": 23, "1.25 eV": 14, "1.5 eV": 13, "2 eV": 12, "3 eV": 12, "5 eV": 6.9}, "colour_CIELAB": {"L*": 70, "a*": 6, "b*": -1, "C*": 6}, "sunlight_absorbed_by_an_opaque_piece_percent": 45, "daylight_through_a_10_nm_film_percent": 38, "width_of_hyperbolic_range_eV": 0.0, "absorption_of_a_small_sphere_in_water_um2_per_um3": {"400 to 700 nm": 19, "700 to 1350 nm": 8.9}, "mean_interband_ε2_from_800_to_2500_nm": 29}, "structure": {"cell": {"a": 4.166, "b": 4.44, "c": 17.479}, "sites": [["Sr", "2a", 0, 0, 0], ["Sr", "2b", 0.5, 0, 0.2157], ["Ni", "2a", 0, 0, 0.7903], ["Cu", "2b", 0.5, 0, 0.432], ["Ge", "2a", 0, 0, 0.3566], ["Ge", "2a", 0, 0, 0.6538], ["Ge", "2b", 0.5, 0, 0.5707], ["Ge", "2b", 0.5, 0, 0.856]], "relaxed_in": "r²SCAN", "starting_structure": "a calculated one from the Open Quantum Materials Database"}, "ground_state": {"method": "r²SCAN", "program": "dft", "energy_above_hull_meV_per_atom": 27, "magnetic_order": "none"}, "notes_on_the_results": {"notes": ["The free electrons' plasma energy is 4.30 eV (5.1 along a, 4.3 along b and 3.2 along c). The plasmon is given for light polarised along a, where the crystal conducts best. That polarisation's ε₁ first rises through zero at 1.84 eV, but with an ε₂ of 12 that is too damped to count as a plasmon. The lowest zero that is sharp, or has little loss, is the plasmon at 13.75 eV.", "Up to 8 eV, the mean ε₂ of the transitions between bands has a local peak of 13 at 2.8 eV. For light polarised along a, the ε₂ of the transitions between bands is already over 1 at 0.3 eV, the lowest energy that is looked at, so no onset is given. A clear window, in which it stays under 1 just above the plasmon, is looked for only where the plasmon lies under 5 eV.", "At 633 nm, by axis, ε is 0.70 + 14i along a, −3.0 + 8.8i along b and 4.8 + 13i along c. Depending on the polarisation, it reflects 47% along a, 49% along b and 41% along c, a contrast of 8 points.", "The absorption of a small sphere of it in water has no strong, clear peak between 0.5 and 5 eV, but rises to 70 μm² per μm³ by 5 eV. The sphere's plasmon needs ε₁ near −3.5 and a small ε₂.", "From 3.07 eV to 4.21 eV, ε₁ is negative for one polarisation and positive for another, and that is the widest of several such stretches. But to count as hyperbolic it has to be larger in size than ε₂ in both, and no such range is 0.05 eV wide. Within that stretch it comes nearest at 3.76 eV, where ε is −3.9 + 12i along a, 2.7 + 9.0i along b and 2.5 + 12i along c."]}, "run_times": {"this_property": ["r²SCAN single point with independent-particle optics (8 atoms, 384 k-points, 192-point k-mesh for the optics, 120 bands, k·p interpolation between the k-points): 2.0 min on 4 vCPUs (AMD EPYC)."]}}